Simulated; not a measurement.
{"formula": "C20H20N2O8Zn", "space_group": "P-1", "property": "orbital make-up of the electronic states", "method": {"name": "r²SCAN+rVV10, with Löwdin's projections of the states", "program": "our DFT code", "known_error": "In our tests on 61 crystals, our DFT code and VASP agreed within 0.05 eV on a centre and 1 point on a share nine times in ten, but another choice of orbitals often changes a share by 10 to 60% of itself, and typically moves a centre by 0.1 eV, or by 0.3 for an early metal's d and 0.7 for a metal's p."}, "notes": ["Our DFT code projects the states on free atoms' orbitals, made orthogonal by Löwdin's method, and our own script averages over energy, so counts and shares are approximate.", "A shell's centre is the mean energy of the middle 80% of its filled states, over all its element's atoms, and its marks are the means around their 10% and 90% points. Its count includes its share of the bonds, so a formally empty shell has one too.", "What a shell has below the lowest energy that is counted, as in the 2s bands of N, O and F, is left out, so its count can be short.", "In our tests against measurement (in arXiv:1505.05245 and arXiv:2007.11150), r²SCAN put the d states of Zn and Cd 1.6 to 3.2 eV too high.", "Energies are from the valence-band top, and states are counted down to −12 eV, or −17 for Zn 3d. A shell may have gaps between its marks, so its centre is a mean and needn't be a level. Weight in a distant band can pull a mark far out, and the centre too.", "The shares of the highest filled and the lowest empty state are means over any states that are degenerate with them. Those within 0.3 eV can differ, since a flatter band nearby can outweigh that state.", "The rest of the states lies in shells that aren't named, such as most elements' outer s, or in no orbital, as between the atoms. Most metals' empty p shells aren't projected on, so their neighbours' counts and shares take in part of that weight.", "The remaining notes are on the crystal's structure and ground state.", "The gap in r²SCAN+rVV10 is typically 20 to 30% too narrow, by our tests."], "structure": {"cell": {"a": 5.623, "b": 7.922, "c": 10.612, "alpha": 105.76, "beta": 96.27, "gamma": 98.45}, "sites": [["N", "2i", 0.005, 0.1944, 0.1866], ["H", "2i", 0.1303, 0.7739, 0.3885], ["H", "2i", 0.1307, 0.9894, 0.6054], ["H", "2i", 0.2386, 0.5581, 0.2487], ["H", "2i", 0.2593, 0.2405, 0.9448], ["H", "2i", 0.3155, 0.7335, 0.8766], ["H", "2i", 0.3278, 0.5157, 0.6663], ["H", "2i", 0.3262, 0.1432, 0.2683], ["H", "2i", 0.3392, 0.3507, 0.4887], ["H", "2i", 0.3859, 0.5432, 0.108], ["H", "2i", 0.4581, 0.1165, 0.9326], ["Zn", "1a", 0, 0, 0], ["C", "2i", 0.0022, 0.4372, 0.4346], ["C", "2i", 0.1298, 0.719, 0.1264], ["C", "2i", 0.1729, 0.7109, 0.7933], ["C", "2i", 0.1801, 0.5894, 0.6729], ["C", "2i", 0.1844, 0.2214, 0.2879], ["C", "2i", 0.1896, 0.3393, 0.4117], ["C", "2i", 0.2938, 0.8709, 0.4366], ["C", "2i", 0.2924, 0.9926, 0.5586], ["C", "2i", 0.3217, 0.635, 0.1884], ["C", "2i", 0.4961, 0.1227, 0.6223], ["O", "2i", 0.0853, 0.3597, 0.8943], ["O", "2i", 0.2086, 0.8619, 0.099], ["O", "2i", 0.3325, 0.155, 0.9846], ["O", "2i", 0.4692, 0.2398, 0.7384]], "relaxed_in": "r²SCAN+rVV10", "starting_structure": "a measured one from the Crystallography Open Database"}, "values": {"filled_shells": {"N 2p": {"electrons_per_atom": 3.4, "centre_eV": -4.88, "lower_mark_eV": -9.3, "upper_mark_eV": -1.7}, "H 1s": {"electrons_per_atom": 0.6, "centre_eV": -6.46, "lower_mark_eV": -9.6, "upper_mark_eV": -3.5}, "Zn 3d": {"electrons_per_atom": 10.0, "centre_eV": -4.67, "lower_mark_eV": -5.9, "upper_mark_eV": -2.8}, "C 2p": {"electrons_per_atom": 2.6, "centre_eV": -5.56, "lower_mark_eV": -9.5, "upper_mark_eV": -1.9}, "O 2p": {"electrons_per_atom": 4.7, "centre_eV": -4.2, "lower_mark_eV": -8.3, "upper_mark_eV": -1.2}}, "shares_within_0.3_eV_of_the_valence_band_top_percent": {"C 2p": 57, "O 2p": 39, "H 1s": 2, "the rest": 2}, "shares_within_0.3_eV_of_the_conduction_band_bottom_percent": {"C 2p": 70, "N 2p": 26, "the rest": 3}, "shares_of_the_highest_filled_state_percent": {"C 2p": 57, "O 2p": 39, "H 1s": 2, "the rest": 2}, "shares_of_the_lowest_empty_state_percent": {"C 2p": 70, "N 2p": 26, "O 2p": 1, "the rest": 3}}, "ground_state": {"method": "r²SCAN+rVV10", "program": "our DFT code", "energy_above_hull_meV_per_atom": 190, "magnetic_order": "none"}, "run_times": {"this_property": ["Our DFT code, r²SCAN+rVV10 single point with density of states (51 atoms, 60 k-points, 480-point k-mesh for the density of states): 1.8 min on 16 vCPUs (AMD EPYC)."]}}